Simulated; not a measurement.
{"formula": "Pb2SeS", "space_group": "R-3m", "property": "relaxed structure and formation energy", "method": {"name": "r²SCAN+rVV10", "program": "dft", "known_error": "On compounds with a large volume per atom in our tests, it missed measured formation enthalpies by 0.06 eV per atom and volumes by 1.7% on average. Its competing phases and elements may have used any of our builds. Put on one zero, their energies agreed within 0.13 meV per atom in nine of ten, but about one magnetic run in fifty ended in another state."}, "notes": ["A learned potential took the relaxation's first steps, and DFT finished it. No distortion of lower symmetry was looked for, except any that an order of spins or orbitals brings, so the crystal may be unstable against one.", "The values with spin–orbit coupling rest on a further run, with no atom moved. All the others leave it out. In our tests on four compounds of Pb, formation energies lay 0.12 eV per atom below measured enthalpies on average without the coupling, and 0.03 below with it.", "The hull is built from a list of measured and predicted phases of these elements, in the same method. Most of those were relaxed by a learned potential and then loosely by DFT, which in a few left the potential's cell as it was.", "Without spin–orbit coupling, which lowers free atoms of Tl, Pb, Bi and Po, the cohesive energy is too high.", "The formation energy is relative to fcc Pb, trigonal Se and orthorhombic S₈.", "The relaxed crystal is itself among the listed phases, one from the Materials Project.", "Its two gaps alone don't show whether spin–orbit coupling has inverted the bands.", "Without spin–orbit coupling, the gap in r²SCAN+rVV10 of a compound of Pb, Bi or Po can be far wider than the real one, as it is in PbTe and Bi₂Te₃.", "With spin–orbit coupling a gap in r²SCAN+rVV10 is usually too narrow, unless the bands are inverted, so it needn't be nearer the real one than the gap without."], "caution": "Some of these results are doubtful; see the notes after them.", "structure": {"cell": {"a": 4.272, "c": 20.928}, "sites": [["Pb", "6c", 0, 0, 0.2469], ["Se", "3a", 0, 0, 0], ["S", "3b", 0, 0, 0.5]], "relaxed_in": "r²SCAN+rVV10", "before_relaxation": {"source": "a calculated one from the Materials Project", "space_group": "R-3m", "cell": {"a": 4.297, "c": 21.047}, "sites": [["Pb", "6c", 0, 0, 0.2469], ["Se", "3a", 0, 0, 0], ["S", "3b", 0, 0, 0.5]]}}, "values": {"formation_energy_eV_per_atom": -0.666, "energy_above_hull_meV_per_atom": 4, "cohesive_energy_eV_per_atom": 3.66, "band_gap_eV": 0.57, "gap_is_direct": true, "least_direct_gap_eV": 0.57, "density_g_per_cm3": 7.91, "volume_Å3_per_atom": 27.57, "magnetic_order": "none", "formation_energy_with_spin_orbit_eV_per_atom": -0.552, "band_gap_with_spin_orbit_eV": 0.06, "least_direct_gap_with_spin_orbit_eV": 0.06, "dimensions_of_bonding": 3, "is_polar": false, "nearest_neighbours_Å": {"Pb–S": 2.98, "Pb–Se": 3.06}, "neighbours": {"Pb": "3 S at 2.98 Å and 3 Se at 3.06 Å [PbS₃Se₃ octahedron]", "Se": "6 Pb at 3.06 Å", "S": "6 Pb at 2.98 Å"}, "lowest_mixture_of_other_formulas": [{"formula": "PbS", "space_group": "Fm-3m", "share_of_atoms": 0.5, "formation_energy_eV_per_atom": -0.671, "structure_is_from": "the Materials Project"}, {"formula": "PbSe", "space_group": "Fm-3m", "share_of_atoms": 0.5, "formation_energy_eV_per_atom": -0.669, "structure_is_from": "the Materials Project"}], "energy_above_that_mixture_meV_per_atom": 4}, "measured": ["Measured on PbS0.5Se0.5 (alloy, Fm-3m): band gap 0.33 eV (300 K)."], "notes_on_the_results": {"notes": ["With a gap as narrow as this crystal's, r²SCAN+rVV10 can put the wrong valley lowest, as it does in Ge.", "Through its 3 Se and 3 S, Pb shares edges with 12 Pb, and corners with 6 Pb (Pb–S/Se–Pb 180°).", "Learned potentials relaxed some other structures of this formula and put them higher, and DFT didn't calculate them, so one may still be lower. The nearest is in space group P4/mmm, and is estimated to lie about 10 meV per atom higher.", "No moments survive from a start with parallel spins.", "The band gap is direct, at Γ. The conduction bands are as low at the zone-boundary point k = (0, 0.5, 1), to within 0.01 eV. Here k is in the reciprocal axes of the conventional cell."]}, "run_times": {"relaxation_and_ground_state": ["The learned potential PET-MAD, first guess at the structure, which DFT may not use (4 atoms): 6 s on 4 vCPUs (AMD EPYC).", "r²SCAN+rVV10 single point, 2 runs (4 atoms, 108 k-points): 4 s and 6 s (spin-polarised) on 4 vCPUs.", "r²SCAN+rVV10 relaxation, 2 runs (4 atoms): 6 s (196 k-points, 5 steps) and 8 s (392 k-points, 4 steps) on 4 vCPUs.", "r²SCAN+rVV10 single point with band energies, 3 runs (4 atoms, 242 k-points): from 4 s (bands at 19 k-points) to 14 s (bands at 150 k-points) on 4 vCPUs, summing to 27 s.", "r²SCAN+rVV10+SOC single point with band energies, 2 runs (4 atoms, 108 k-points): 7 s (bands at 7 k-points) and 8 s (with a search for the band edges over many further k-points) on 4 vCPUs (Intel Xeon 6975P-C).", "Together these used 4.8 vCPU-minutes."]}}